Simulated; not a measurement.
{"formula": "Ba3SrO4", "space_group": "Cmmm", "property": "band gap", "method": {"name": "HSE06, without phonons or spin–orbit coupling, but for the values that name the coupling", "program": "dft", "known_error": "In our tests on 150 semiconductors to which it gave 1 to 4 eV, HSE06 missed the measured gap by 0.3 eV on average, and was up to about 1 eV too narrow in ionic ones."}, "notes": ["In our tests on 16 gaps under 4 eV, HSE06 with the coupling was 0.2 eV narrower than measured on average, and it can be 1 eV narrower in an ionic crystal.", "Coordinates of k are in the reciprocal axes of the conventional cell."], "structure": {"cell": {"a": 7.718, "b": 10.904, "c": 3.853}, "sites": [["Ba", "2a", 0, 0, 0], ["Ba", "4f", 0.25, 0.25, 0.5], ["Sr", "2b", 0.5, 0, 0], ["O", "4h", 0.2595, 0, 0.5], ["O", "4i", 0, 0.2559, 0]], "relaxed_in": "r²SCAN", "starting_structure": "a calculated one from the Alexandria database"}, "values": {"band_gap_eV": 3.39, "gap_type": "direct", "valence_top_at": "zone-boundary point k = (0, 1, 0.5)", "conduction_bottom_at": "zone-boundary point k = (0, 1, 0.5)", "least_direct_gap_eV": 3.39, "band_gap_with_spin_orbit_eV": 3.3}, "ground_state": {"method": "r²SCAN", "program": "dft", "energy_above_hull_meV_per_atom": 24, "band_gap_eV": 2.44, "magnetic_order": "none"}, "notes_on_the_results": {"notes": ["The gap with spin–orbit coupling is HSE06's, less the 0.09 eV that the coupling takes from the gap in r²SCAN on this structure."]}, "run_times": {"this_property": ["HSE06 single point with band energies (8 atoms, 54 k-points, bands at 1 k-point): 25 s on 16 vCPUs (AMD EPYC).", "r²SCAN+SOC single point with band energies (8 atoms, 54 k-points, with a search for the band edges): 68 s on 16 vCPUs (AMD EPYC).", "Together these used 25 vCPU-minutes.", "Of these, the runs added for a study of the band edges with spin–orbit coupling used 18 vCPU-minutes."]}}